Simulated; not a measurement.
{"formula": "InSe", "space_group": "R3m", "property": "a dopant's or impurity's charge states, levels and formation energy", "of": {"defect": "interstitial Cl"}, "series": ["Guests between the atoms in InSe (R3m)", "Cl between the atoms in different crystals"], "results": {"r²SCAN+rVV10": {"method": {"name": "r²SCAN+rVV10 supercell at one k-point, searched from several starting structures in PBEsol, corrected for its size, and set against HSE06's band edges, with the energies of the states that are stable or nearly so from a larger supercell of 128 atoms at four k-points", "program": "VASP 6.6.1 for the supercells and the alignment of the band edges, and our DFT code for the host's permittivities, gap in HSE06 and competing phases, with our own scripts for the search, the relaxations and the size correction", "known_error": "As it's run here, against 10 measured levels of interstitials (all in Si or Ge), this method was 0.08 eV off on average, or 7% of the gap (18% at worst), where guessing mid-gap is 27% off. Any that it didn't find in the gap (2) count as at its edge. That passed our mark. The tests of the method as it's run here weren't blind: the calculation, and our rules for which values count, were refined after results on those cases had been seen, though nothing was fitted to them. Formation energies were checked only for 8 interstitial 3d metals in Si, and were 0.43 eV (16%) from measured ones on average, and mostly too low.", "formation_energies": "They are VASP's, all lowered by 0.07 eV, which is our DFT code's difference from it on single points at a charge of +1, each with its own elements. That is because VASP's PAW files here are lighter."}, "values": {"host_band_gap_in_HSE06_eV": 1.16, "stable_charges": [1, -1], "transition_levels": [{"charges": "+1/-1", "above_valence_band_eV": 1.01, "below_conduction_band_eV": 0.15}], "formation_energy_with_fermi_level_at_valence_band_top_eV": {"+1": 0.02, "-1": 2.03}, "formation_energy_with_fermi_level_in_mid_gap_eV": 0.59, "growth_for_these_energies": {"favours_the_defect": "most", "chemical_potentials_from_elements_at_0_K_eV": {"Cl": -1.82}, "in_equilibrium_with": ["solid InSeCl from Alexandria"]}}, "bader_charges": {"method": "Bader's partition of r²SCAN+rVV10's density in our DFT code, on VASP's structures and spins, in units of e. They are usually much smaller than formal charges.", "by_the_cell's_charge": {"+1": {"guest": -0.73, "nearest_neighbours": [{"element": "In", "count": 2, "mean_charge": 1.23, "in_the_perfect_crystal": 0.77}]}, "−1": {"guest": -0.8, "nearest_neighbours": [{"element": "In", "count": 6, "mean_charge": 0.82, "in_the_perfect_crystal": 0.77}]}}}, "second_code": {"method": "Our DFT code repeated the stable states in r²SCAN+rVV10 as single points on VASP's structures and spins, with its own PAW files and its own energies of the elements. It then searched each for a lower electronic state, with the spin free and the atoms held. The structures, the band edges, any change in a larger supercell and any hydrogen-like estimate are taken from the first calculation, so those aren't checked.", "levels_above_valence_band": {"(+1/−1)": {"VASP_eV": 1.01, "dft_eV": 1.02, "difference_as_percent_of_the_gap": 1.3}}, "formation_energy_from_the_elements_in_mid_gap": {"VASP_eV": -1.16, "dft_eV": -1.23, "difference_as_percent": -5.7}, "search_by_charge": {"+1": "It found no state more than 0.05 eV lower.", "−1": "It found no state more than 0.05 eV lower."}}}, "HSE06": {"method": {"name": "HSE06 supercell at one k-point, with the atoms relaxed from where r²SCAN+rVV10 left them after a search in PBEsol, and corrected for its size, with r²SCAN+rVV10's changes of energy in a larger supercell of 128 atoms at four k-points", "program": "Our DFT code, after the semilocal runs in VASP 6.6.1, with our own scripts for the search, the relaxations and the size correction", "known_error": "As it's run here, against 9 measured levels of interstitials (all in Si or Ge), this method was 0.13 eV off on average, or 12% of the gap (28% at worst), where guessing mid-gap is 26% off. Any that it didn't find in the gap (2) count as at its edge. That missed our pass mark, since it lacked over a fifth of the levels. It gave no value for 1 more. The tests of the method as it's run here weren't blind: the calculation, and our rules for which values count, were refined after results on those cases had been seen, though nothing was fitted to them."}, "values": {"host_band_gap_eV": 1.15, "stable_charges": [1, -1], "further_charges_may_be_stable": true, "transition_levels": [{"charges": "+1/-1", "above_valence_band_eV": 1.09, "below_conduction_band_eV": 0.05}]}}, "DD-RSH-CAM": {"method": {"name": "DD-RSH-CAM supercell at one k-point, with the atoms relaxed from where r²SCAN+rVV10 left them after a search in PBEsol, and corrected for its size, with r²SCAN+rVV10's changes of energy in a larger supercell of 128 atoms at four k-points", "program": "Our DFT code, after the semilocal runs in VASP 6.6.1, with our own scripts for the search, the relaxations and the size correction", "known_error": "As it's run here, against 9 measured levels of interstitials (all in Si or Ge), this method was 0.23 eV off on average, or 20% of the gap (54% at worst), and mostly too high, where guessing mid-gap is 26% off. Any that it didn't find in the gap (2) count as at its edge. That missed our pass mark, since it lacked over a fifth of the levels. It gave no value for 1 more. The tests of the method as it's run here weren't blind: the calculation, and our rules for which values count, were refined after results on those cases had been seen, though nothing was fitted to them."}, "values": {"host_band_gap_eV": 1.45, "stable_charges": [1, -1], "transition_levels": [{"charges": "+1/-1", "above_valence_band_eV": 1.2, "below_conduction_band_eV": 0.25}]}}}, "agreement": "The functionals r²SCAN+rVV10, HSE06 and DD-RSH-CAM agree that this defect can turn positive (a donor level) or negative (an acceptor level), and that it is stable at a charge of +1 and −1. A level counts here however deep it is, and needn't dope the crystal. Further charges may be stable in HSE06. The one level that can be compared is (+1/−1): r²SCAN+rVV10, HSE06 and DD-RSH-CAM put it 87%, 95% and 83% of the way up their gaps, and differ by 12% of the gap. These results aren't independent: the hybrids start from r²SCAN+rVV10's structures and spins, or from each other's, and try no other charge, and r²SCAN+rVV10 takes HSE06's band edges.", "formation_energy_from_the_elements_in_mid_gap": {"about": "The guest comes from its element at 0 K, and any atom that it replaces returns to its own, so no compound limits their chemical potentials. The Fermi level is in the middle of HSE06's gap, and each method has its own lowest charge there. The elements have r²SCAN's structures and magnetic orders in each method, but for weak moments and moves worth under 0.05 eV, and any change that r²SCAN found in a larger supercell is added in each. Unless it's noted otherwise, the r²SCAN and rev-vdW-DF2 values are VASP's, shifted by our DFT code's difference from it on single points in r²SCAN. The HSE06 value comes from the same code and supercells as its levels, with no dispersion forces. The rev-vdW-DF2 value comes from single points in VASP on r²SCAN's structures and spins, at each charge within 0.5 eV of the lowest in r²SCAN. HSE06's and rev-vdW-DF2's formation energies haven't been checked against measurements.", "r²SCAN+rVV10": {"program": "VASP, shifted towards our DFT code", "charge": 1, "energy_eV": -1.23}, "HSE06": {"program": "our DFT code", "charge": 1, "energy_eV": -0.79, "by_charge_with_fermi_level_at_valence_band_top_eV": {"+1": -1.36, "−1": 0.82}}, "rev-vdW-DF2": {"program": "VASP, shifted towards our DFT code", "charge": 1, "energy_eV": -1.02}, "agreement": {"on_the_sign": "they agree", "spread_eV": 0.44, "spread_as_percent_of_the_mean_size": 43}}, "explaining_quantities": {"about": "These are for the first supercell, and the charges that came out stable, except those whose energy is only an estimate. Each functional relaxes from the last one's structure, and stops once it's predicted to gain under 8 meV more (16 in r²SCAN, after its first step), so distances may be a few hundredths of an Å off its own minimum, or still the last one's. One k-point can split bonds that should be equal, by as much as 6% for a soft centre in a narrow gap, and so a splitting of that size doesn't show a real distortion. A guest's move off its site may be false too. Orbitals are Kohn–Sham ones at the supercell's one k-point, which misses the band edges, and count from that functional's own valence-band top with no correction for the cell's charge, so they aren't transition levels. The nearest atoms needn't all be bonded.", "host_band_edges_on_r²SCAN+rVV10's_structure_with_the_mean_potentials_aligned": {"r²SCAN+rVV10": {"valence_band_top_eV": 0.0, "conduction_band_bottom_eV": 0.79}, "HSE06": {"valence_band_top_eV": -0.2, "conduction_band_bottom_eV": 0.96}}, "host_static_permittivity_in_r²SCAN_principal_values": [7.6, 10.7, 10.7], "r²SCAN+rVV10": {"moments_and_shares": "within VASP's atomic spheres", "by_charge": {"+1": {"nearest_atoms_Å": {"In": [2.5, 2.71], "Se": [3.63, 3.8]}, "largest_move_of_a_host_atom_Å": 1.49, "the_cell's_moment_μB": 0, "highest_filled_orbital": {"eV": -0.24, "percent_on_the_guest": 0}, "lowest_empty_orbital": {"eV": 1.39, "percent_on_the_guest": 0}}, "-1": {"no_atom_moved_in_this_functional": true, "nearest_atoms_Å": {"In": [2.81, 2.82, 2.83, 2.84, 2.84, 2.85], "Se": [3.5, 3.51]}, "largest_move_of_a_host_atom_Å": 0.18, "the_cell's_moment_μB": 0, "highest_filled_orbital": {"eV": -0.09, "percent_on_the_guest": 0}, "lowest_empty_orbital": {"eV": 1.64, "percent_on_the_guest": 0}}}}, "HSE06": {"moments_and_shares": "Hirshfeld's and Voronoi's, in our DFT code", "by_charge": {"+1": {"nearest_atoms_Å": {"In": [2.48, 2.7], "Se": [3.64, 3.78]}, "largest_move_of_a_host_atom_Å": 1.48, "the_cell's_moment_μB": 0, "highest_filled_orbital": {"eV": -0.26, "percent_on_the_guest": 0}, "lowest_empty_orbital": {"eV": 1.78, "percent_on_the_guest": 0}}, "-1": {"nearest_atoms_Å": {"In": [2.8, 2.82, 2.83, 2.83, 2.83, 2.84], "Se": [3.5]}, "largest_move_of_a_host_atom_Å": 0.16, "the_cell's_moment_μB": 0, "highest_filled_orbital": {"eV": -0.1, "percent_on_the_guest": 1}, "lowest_empty_orbital": {"eV": 2.07, "percent_on_the_guest": 0}}}}, "DD-RSH-CAM": {"moments_and_shares": "Hirshfeld's and Voronoi's, in our DFT code", "by_charge": {"+1": {"nearest_atoms_Å": {"In": [2.48, 2.71], "Se": [3.64, 3.78]}, "largest_move_of_a_host_atom_Å": 1.48, "the_cell's_moment_μB": 0, "highest_filled_orbital": {"eV": -0.29, "percent_on_the_guest": 0}, "lowest_empty_orbital": {"eV": 2.07, "percent_on_the_guest": 0}}, "-1": {"nearest_atoms_Å": {"In": [2.8, 2.82, 2.83, 2.83, 2.83, 2.84]}, "largest_move_of_a_host_atom_Å": 0.16, "the_cell's_moment_μB": 0, "highest_filled_orbital": {"eV": -0.13, "percent_on_the_guest": 1}, "lowest_empty_orbital": {"eV": 2.37, "percent_on_the_guest": 0}}}}}, "structure": {"host": {"relaxed_in": "r²SCAN+rVV10", "relaxed_by": "our DFT code", "cell": {"a": 4.019, "c": 25.252}, "sites": [["In", "3a", 0, 0, 0], ["In", "3a", 0, 0, 0.1103], ["Se", "3a", 0, 0, 0.2832], ["Se", "3a", 0, 0, 0.4938]], "starting_structure": "a calculated one from the Materials Project"}, "defect_in_r²SCAN+rVV10": {"supercell_vectors_Å": [[-8.038, 2.32, -8.417], [-2.01, -8.122, -8.417], [-10.048, 1.16, 8.417]], "the_16_nearest_atoms_from_the_guest_by_charge_Å": {"+1": [["In", -0.33, 0.02, -2.47], ["In", -0.3, 0.02, 2.7], ["Se", 1.94, -1.27, 2.8], ["Se", 1.84, -1.22, -3.09], ["Se", -0.32, 2.6, 2.75], ["In", 3.65, 0.02, 1.22], ["Se", -2.54, -1.26, 2.68], ["Se", -0.33, 2.51, -3.04], ["In", 1.66, -3.39, 1.21], ["In", 3.65, 0.02, -1.58], ["In", 1.68, 3.47, 1.23], ["In", 1.68, -3.4, -1.57], ["Se", -2.49, -1.23, -3.02], ["In", 1.66, 3.48, -1.56], ["In", -2.32, -3.45, 1.2], ["In", -2.32, 3.45, 1.22]], "-1": [["In", -2.11, -1.24, 1.38], ["In", 2.14, -1.21, 1.38], ["In", 0.02, 2.46, 1.41], ["In", 0.0, 2.46, -1.42], ["In", 2.14, -1.2, -1.44], ["In", -2.1, -1.25, -1.45], ["Se", -2.0, 1.15, 2.63], ["Se", 0.03, -2.34, 2.62], ["Se", 2.06, 1.18, 2.62], ["Se", -1.98, 1.15, -2.7], ["Se", 0.04, -2.33, -2.68], ["Se", 2.02, 1.18, -2.68], ["In", -3.97, 2.31, 1.34], ["In", -3.97, 2.31, -1.45], ["In", 0.03, -4.63, 1.34], ["In", 4.03, 2.33, 1.33]]}}}, "notes": {"on all the methods": ["Charges from +1 to −1 were calculated, in a supercell of 48 atoms whose images lie 11.9 Å apart. There, at one mean-value k-point, away from Γ, VASP relaxed 50 defect structures with PBEsol, and then, with r²SCAN+rVV10, the best at each charge that the defect held. A relaxation stops, often at its first step in the second functional, once it is predicted to gain under 4 meV more in the first or 8 meV in the second (16 after its first step), and that gain is counted. One that runs out of steps may have up to 50 meV left. The size correction (after Kumagai and Oba) uses a static permittivity of 7.6 to 10.7 by axis. Of the structures in PBEsol, 24 began from random places, at charges of +1 and −1, and one of these came to no usable end. Where PBEsol left other forms near the best there, the lowest few were relaxed in r²SCAN+rVV10 too. Last, four in PBEsol began from the best structure of a nearby charge. That stage, with its finds carried to nearby charges, lowered the first supercell's own state by 2.21 eV at +1.", "Only its likeliest places and some random ones were calculated, so a lower one may have been missed.", "A guest that takes a host atom's site, and leaves that atom between the others, can count as this defect too, but the search often misses such forms. The values aren't compared with those of the two as separate defects, which may cost less.", "Only the nearest neighbours are listed, so longer bonds may be left out.", "Every value leaves out spin–orbit coupling, which in r²SCAN+rVV10 narrows the host's gap by 0.02 eV (3%).", "The host was relaxed with its symmetry kept. On a coarser k-mesh that both codes took, VASP's gap with the supercell's PAW files differs from our DFT code's in HSE06 by −0.017 eV (−1.5%), and in DD-RSH-CAM by −0.008 eV (−0.5%).", "DD-RSH-CAM's share of exact exchange comes from the electronic permittivity in r²SCAN, and wasn't made self-consistent. Fitted to the screening in the random-phase approximation on r²SCAN's bands, its inverse range is 1.18 Å⁻¹.", "The search can still miss a lower structure. In 91 settled defects of a random sample, twelve further random starting structures at each charge that they held lowered the least energy at some Fermi level by over 0.1 eV in 11, in r²SCAN's first supercell. The median of those falls was 0.4 eV (17% of the gap), and the largest 1.9 eV. Counting unstable charges too, 27 of 424 states fell by over 0.1 eV. This record's values include no such further random structures.", "To scale any error here, 0.1 eV is 8.7% of this crystal's gap in HSE06. The tests and other runs of ours that the methods' notes cite mostly used earlier builds of the programs."], "on r²SCAN+rVV10": ["Aligned by the mean electrostatic potential, HSE06's valence-band top lies 0.20 eV below r²SCAN+rVV10's, and its conduction-band bottom 0.17 eV above r²SCAN+rVV10's, whose gap is 0.79 eV with the supercell's settings. Unless it is said below, a deep level stays put while those edges move, so its depth changes by that edge's shift.", "With r²SCAN+rVV10, VASP also relaxed the states that are stable or nearly so in a larger supercell, of 128 atoms whose images lie 16.1 Å apart, and corrected them likewise. That changed their energies by −0.01 eV at +1, −0.01 eV at 0 and 0.00 eV at −1. In that cell they and the perfect crystal were last relaxed with four k-points in place of one, which by itself changed their energies by up to 0.01 eV. The results include those changes, while the structures are the first cell's. Any other charge takes the change of the nearest one that was repeated. Counting from the valence-band top, the first cell alone gave (+1/−1) at 1.00 eV.", "The level (+1/−1) takes more than one electron at once (negative U), and there the charge 0 lies 0.13 eV higher by a hydrogen-like estimate.", "At a charge of −1, it has 6 In at 2.81 to 2.85 Å. At a charge of +1, it has 2 In at 2.50 to 2.71 Å, and one In atom has moved 1.5 Å away from it.", "From its element at 0 K, whatever else that would form, it costs 1.82 eV less.", "Cl₂ is taken as no richer than at 1000 K and 1 bar, and all else is at 0 K.", "The supercell's shape and volume were held, and the strain around this Cl reaches its images, so the formation energies may be too high or too low.", "The chemical potentials rest on energies at 0 K in r²SCAN+rVV10, by our DFT code, of the elements, the host and any competing phases, each relaxed within its symmetry and searched for lower magnetic states in small cells. Those phases were picked from lists of known and predicted crystals by earlier calculations and learned potentials' estimates, so one may have been missed. Unmeasured cells that seem to be only the host with a little of the guest weren't counted.", "The potentials depend on a compound of which our lists have no measured structure. If it isn't really so stable, the defect would usually cost less."], "on HSE06": ["Our DFT code then relaxed the perfect cell and three of the defect's structures in HSE06, on the same lattice but without dispersion forces. The perfect cell's atoms moved by up to 0.02 Å, which gained 0.04 eV, and the defect's structures were given the same moves beforehand. The valence-band top and the gap of 1.15 eV are HSE06's by our DFT code for the crystal's own cell, whose atoms were relaxed likewise, but on a k-mesh and with its symmetry kept. That narrowed the gap by 0.01 eV.", "At each structure's end our DFT code searched for a lower electronic state, with the net spin free. The atoms were held in that search, so it can miss a state that is lower only once they have moved. For the states that count it found none more than 0.03 eV lower.", "With r²SCAN+rVV10, VASP also relaxed the states that are stable or nearly so in a larger supercell, of 128 atoms whose images lie 16.1 Å apart, and corrected them likewise. That changed their energies by −0.01 eV at +1, −0.01 eV at 0 and 0.00 eV at −1. In that cell they and the perfect crystal were last relaxed with four k-points in place of one, which by itself changed their energies by up to 0.01 eV. HSE06 wasn't run in that cell, and its energies at those charges are given the same changes. Any other charge takes the change of the nearest one that was repeated.", "As the Fermi level rises through the gap, the defect's charge goes from +1 to −1. (+1/−1) lies 1.09 eV above the valence-band top and 0.05 eV below the conduction-band bottom. It takes more than one electron at once, but there the charge 0 lies 0.03 eV higher by a hydrogen-like estimate, so near that a negative U isn't shown.", "Counting from the valence-band top, the study from r²SCAN+rVV10's energies, in HSE06's gap of 1.16 eV on r²SCAN's structure, has (+1/−1) at 1.01 eV.", "At a charge of −1, it has 6 In at 2.80 to 2.84 Å. At a charge of +1, it has 2 In at 2.48 to 2.70 Å, and one In atom has moved 1.5 Å away from it.", "The defect's own relaxation in HSE06 gained 0.01 eV at +1, 0.01 eV at 0 and 0.01 eV at −1.", "The level (+1/−1) lies so near the conduction-band bottom that the charge −1 may not be stable."], "on DD-RSH-CAM": ["Our DFT code then relaxed the perfect cell and three of the defect's structures in DD-RSH-CAM, on the same lattice but without dispersion forces. The perfect cell's atoms moved by up to 0.01 Å, which gained 0.04 eV, and the defect's structures were given the same moves beforehand. The valence-band top and the gap of 1.45 eV are DD-RSH-CAM's by our DFT code for the crystal's own cell, whose atoms were relaxed likewise, but on a k-mesh and with its symmetry kept. That narrowed the gap by 0.03 eV. DD-RSH-CAM's share of exact exchange falls from 100% at short range to 14% at long range, which is the inverse of the crystal's electronic permittivity, and is half way between at 0.4 Å.", "At each structure's end our DFT code searched for a lower electronic state, with the net spin free. The atoms were held in that search, so it can miss a state that is lower only once they have moved. For the states that count it found none more than 0.03 eV lower.", "With r²SCAN+rVV10, VASP also relaxed the states that are stable or nearly so in a larger supercell, of 128 atoms whose images lie 16.1 Å apart, and corrected them likewise. That changed their energies by −0.01 eV at +1, −0.01 eV at 0 and 0.00 eV at −1. In that cell they and the perfect crystal were last relaxed with four k-points in place of one, which by itself changed their energies by up to 0.01 eV. DD-RSH-CAM wasn't run in that cell, and its energies at those charges are given the same changes. Any other charge takes the change of the nearest one that was repeated.", "As the Fermi level rises through the gap, the defect's charge goes from +1 to −1. (+1/−1) lies 1.20 eV above the valence-band top and 0.25 eV below the conduction-band bottom. It takes more than one electron at once (negative U), and there the charge 0 lies 0.23 eV higher by a hydrogen-like estimate.", "Counting from the valence-band top, the study from r²SCAN+rVV10's energies, in HSE06's gap of 1.2 eV, has (+1/−1) at 1.01 eV. That puts (+1/−1) 0.15 eV below HSE06's conduction-band bottom.", "At a charge of −1, it has 6 In at 2.80 to 2.84 Å. At a charge of +1, it has 2 In at 2.48 to 2.71 Å, and one In atom has moved 1.5 Å away from it.", "The defect's own relaxation in DD-RSH-CAM gained 0.01 eV at +1, 0.01 eV at 0 and 0.01 eV at −1."]}, "run_times": ["HSE06 single point, with a search for lower states, in our DFT code (48 atoms): 372 s on 8 vCPUs (AMD EPYC).", "HSE06 relaxation, with a search for lower states, in our DFT code, 4 runs (48 to 49 atoms): 349 to 1,074 s each on 8 vCPUs (AMD EPYC, Intel Xeon).", "HSE06 band edges of the host in our DFT code, 2 runs (4 atoms): 15 to 27 s each on 16 vCPUs (AMD EPYC, Intel Xeon).", "HSE06 relaxation of the host's own cell in our DFT code (4 atoms): 19 s on 8 vCPUs (Intel Xeon).", "DD-RSH-CAM single point, with a search for lower states, in our DFT code (48 atoms): 388 s on 8 vCPUs (AMD EPYC).", "DD-RSH-CAM relaxation, with a search for lower states, in our DFT code, 4 runs (48 to 49 atoms): 512 to 3,467 s each on 8 vCPUs (AMD EPYC, Intel Xeon).", "DD-RSH-CAM band edges of the host in our DFT code, 2 runs (4 atoms): 19 to 27 s each on 16 vCPUs (AMD EPYC).", "DD-RSH-CAM relaxation of the host's own cell in our DFT code (4 atoms): 23 s on 8 vCPUs (Intel Xeon).", "HSE06 single point of a reference in our DFT code (2 atoms): 5 s on 8 vCPUs (AMD EPYC).", "r²SCAN+rVV10 single point, with a search for lower states, in our DFT code, 3 runs (48 to 49 atoms): 53 to 89 s each on 8 vCPUs (AMD EPYC, Intel Xeon).", "r²SCAN+rVV10 single point of a reference in our DFT code (2 atoms): 4 s on 8 vCPUs (AMD EPYC)."]}